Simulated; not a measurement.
{"property": "capture of carriers at a defect's level", "host": "monoclinic HfO₂", "formula": "HfO2", "space_group": "P2_1/c", "defect": "Ag on a site of Hf", "symbol": "Ag_Hf", "level": "(0/-1)", "series": ["Capture at the levels of Ag_Hf in monoclinic HfO₂", "Capture at the (0/-1) level of Ag_Hf in monoclinic HfO₂, alone and with a neighbouring defect", "Capture at the (0/-1) level of defects on a site of Hf in monoclinic HfO₂", "Capture at the (0/-1) level of Ag on a cation's site, in several hosts"], "method": "Every value is calculated by DFT, and not measured, in our plane-wave PAW DFT code. Each is under its method's name: the screened hybrid HSE06; DD-r²SCAN, which is r²SCAN with a share of 1/ε∞ = 0.22 of unscreened exact exchange; the middle-range hybrid HISS; or plain r²SCAN, whose gap is too narrow. The cell has 144 sites, on r²SCAN's lattice, with one mean-value k-point and smooth cutoffs centred on 510 eV (HSE06 and HISS) and 540 eV (DD-r²SCAN and r²SCAN). Each charge's start came from a search of many sites, shapes and spins in r²SCAN and HSE06. HSE06 relaxed those starts. To find two states that a downhill path joins, one charge's structure is then given the other charge and relaxed. Each method relaxed both states at those spins, and followed each along the line through the minima, with closed shells kept unpolarised. Lower electronic states were searched for at both minima's structures, and not at the other points. The points take a looser SCF tolerance than the default, which moved a test's energy by under 0.2 meV. Where the carrier leaves its orbital on the defect, the difference of the two curves is extended as a straight line. Levels have Kumagai and Oba's correction (Phys. Rev. B 89, 195205), and count from that method's own band edges. The ions beyond the cell are added, as a second vibration that a point charge displaces, to the relaxation energies, Huang–Rhys factors, light, barriers and cross-sections. Cross-sections follow Alkauskas, Yan and Van de Walle (Phys. Rev. B 90, 075202), on each method's anharmonic curves. All take HSE06's electron–phonon coupling with the bands within 26 meV of the edge, uncorrected for the cell's charge, and a point charge's Sommerfeld factor at HSE06's harmonic mean mass. That analysis is by our own code. There is no spin–orbit coupling, dispersion term, vibrational entropy or narrowing of the gap by vibrations.", "lab_check": {"result": "This kind missed most of the marks that were set before it was compared with measurements. Only its levels passed. The figures are HSE06's, mostly for Si, Ge and GaN, and no gate oxide or silicon nitride was checked.", "levels": "Passed in HSE06 and DD-r²SCAN, and missed in the other two. 55 of 57 were found, and missed by 0.13 eV on average (10% of the gap), and by up to 0.67. DD-r²SCAN's missed by 0.13, HISS's by 0.18 and r²SCAN's by 0.28. Differences within a host missed by 0.14 eV, which is 90% of their mean size, though those over 0.2 eV had the right sign in 93% of pairs. The only three in oxides (Ga₂O₃ and ZnO) were all about 0.4 eV too shallow (34 to 71% of their depth). HSE06's gaps of GaN and AlN are 8% too narrow, and the other hybrids' 5 to 16% too wide. Oxides' gaps may be further off.", "relaxation_energies": "Missed. 20 were too large by 0.17 eV on average (53% of the measured mean), as an offset and not a factor, and the other hybrids' were larger still. In GaN about 0.07 eV of that comes from how the measured ones are defined. Changes within a host were good to 28%, and those over 0.1 eV had the right sign in 96% of pairs. Ten phonon energies were 37% too low, largely as they leave out the ions beyond the cell.", "light": "Missed. All 16 energies were too low, by 0.45 eV on average (17%; DD-r²SCAN's missed by 12% and HISS's by 11%) and by up to 1.3 in ZnO, though changes over 0.2 eV within a host all had the right sign. Ten widths in GaN were within 11% on average, but their order was unreliable.", "cross_sections": "Missed badly. 30 of 44 got a value. The 16 that release under three times their relaxation energy were off by a median factor of 10, and by up to 10⁵. The other 14 were off by a median factor of about 6,000, and by up to 10¹⁰ or more, nearly all too low, as were all 7 at attractive centres.", "barriers": "Missed. The cross-sections' own had a value for only 11, which missed by 0.02 eV on average, or as much as their size. Of the 16 classical barriers on the curves, 8 were under 0.1 eV, and the rest were 0.12 to 2.3 eV. So a high barrier or a small cross-section here doesn't show that the real capture is slow."}, "known_error": "A random sample, of 69 levels of 25 defects, was repeated in HSE06 in a cell about twice as large, at one k-point. In gaps over 2 eV the levels moved by 0.3% of the gap on average, the relaxation energies by 1.5% of their mean and the barriers by 5% of theirs. In narrower gaps those were 1.3%, 7% and 27%, the last mostly in a few cases. Cross-sections typically moved under twofold, but at worst by over 10⁵ (in Ge). By the later, fuller set of those repeats, about one in nine distances between the minima, and one in seven Huang–Rhys factors, moved by 10% or more. Searching 26 crossings in all coordinates changed their barriers by about 20% of their mean, and lowered 5 by over 0.1 eV. In a small cell, VASP's HSE06 repeated 172 sums of the two relaxation energies to 0.3% of their mean in the wider gaps, and to 0.5% in the narrower. In one more it ended in another electronic state, and was 55% higher. A barrier that rests on an extended curve is rough. Searching 47 defects again, with three times the random moves, found a state that was over 0.1 eV lower at 5 of their 154 stable charges (3%), all in oxides.", "definitions": "Q is the mass-weighted distance along the straight line from the higher charge's minimum (x = 0) to the lower's (x = 1). A charge's relaxation energy is its energy at the other's structure above its own minimum. Its phonon energy is from the cell's curvature along Q about that minimum, and its Huang–Rhys factor counts the phonons in its relaxation. A barrier on the curves is the least classical energy at which the two states meet, with the carrier at its band's edge. Tunnelling or a crossing off the line can make a real activation energy far lower, and a repulsive centre's field adds to it. Marcus's is (released − λ)²/4λ, for the mean relaxation energy λ, where the two are within twofold. A capture is inverted if it releases more than the final charge's relaxation energy. Light's energies are vertical ones, between the level and that band's edge. They're given where they lie in the gap and both charges keep the carrier on the defect, and don't show that it glows. A width is at half height, for a Gaussian. It takes one vibration along the line for all those in the cell, and so is narrower than they would give wherever soft and stiff ones both take part. A cross-section is for direct capture by many phonons alone, into one final structure, and is the coefficient over √(3kT/m), with the density-of-states mass. It leaves out capture through excited or hydrogen-like states, other vibrations, Auger capture and light, so a real one can be far larger. The carrier is taken to be in its band, though many oxides trap holes by themselves. A host's atom between the sites, with an empty site beside it, has sometimes just swung aside by about 1 Å, with its bonds whole. A small v is a vacancy.", "notes_with_values_in_HSE06_unless_they_name_another_method": ["In this host HSE06 traps a hole with no defect, about 0.11 eV from its band's edge. So a defect binds one only by as much as its level is deeper than that.", "Some of these results are doubtful; see the notes after them."], "band_gap_eV": {"HSE06": 5.72, "DD-r²SCAN": 6.58, "HISS": 6.58, "r²SCAN": 4.59}, "level_above_valence_band_eV": {"HSE06": 1.1, "DD-r²SCAN": 1.59, "HISS": 1.65, "r²SCAN": 0.4}, "distance_between_the_minima_u½Å": {"HSE06": 3.39, "DD-r²SCAN": 3.52, "HISS": 3.6, "r²SCAN": 3.07}, "longest_move_of_an_atom_Å": {"HSE06": 0.2, "DD-r²SCAN": 0.18, "HISS": 0.18, "r²SCAN": 0.2}, "part_of_each_relaxation_energy_from_ions_beyond_the_cell_eV": 0.28, "states": [{"charge": 0, "net_spin_μB": 1, "structure_in_HSE06": "One Ag lies 0.71 Å from a 7-fold site of Hf, with 4 O at 1.93 to 2.01 Å.", "relaxation_is_a_rough_one_from_an_extended_curve_in": "HSE06 and r²SCAN", "relaxation_energy_eV": {"HSE06": 1.23, "DD-r²SCAN": 1.31, "HISS": 1.44, "r²SCAN": 0.91}, "phonon_energy_meV": {"HSE06": 28, "DD-r²SCAN": 27, "HISS": 28, "r²SCAN": 26}, "Huang_Rhys_factor": {"HSE06": 38.0, "DD-r²SCAN": 41.0, "HISS": 45.0, "r²SCAN": 28.0}}, {"charge": -1, "net_spin_μB": 0, "structure_in_HSE06": "One Ag lies 0.72 Å from a 7-fold site of Hf, with 4 O at 1.94 to 2.01 Å.", "relaxation_energy_eV": {"HSE06": 1.48, "DD-r²SCAN": 1.5, "HISS": 1.56, "r²SCAN": 1.25}, "phonon_energy_meV": {"HSE06": 30, "DD-r²SCAN": 29, "HISS": 30, "r²SCAN": 29}, "Huang_Rhys_factor": {"HSE06": 44.0, "DD-r²SCAN": 45.0, "HISS": 46.0, "r²SCAN": 36.0}}], "electron_capture": {"reaction": "Ag_Hf(0) + e⁻ → Ag_Hf(-1)", "centre": "neutral", "energy_released_eV": {"HSE06": 4.62, "DD-r²SCAN": 4.99, "HISS": 4.92, "r²SCAN": 4.18}, "barrier_rests_on_an_extended_curve_in": "HSE06, DD-r²SCAN, HISS and r²SCAN", "barrier_on_the_curves_eV": {"HSE06": 2.09, "DD-r²SCAN": "over 2.5", "HISS": 2.19, "r²SCAN": 2.37}, "Marcus's_barrier_eV": {"HSE06": 1.98, "DD-r²SCAN": 2.29, "HISS": 1.96, "r²SCAN": 2.23}, "emitted_light_eV": {"HSE06": 3.15, "DD-r²SCAN": 3.49, "HISS": 3.37, "r²SCAN": 2.93}, "its_width_at_0_K_eV": {"HSE06": 0.58, "DD-r²SCAN": 0.57, "HISS": 0.57, "r²SCAN": 0.54}, "absorbed_light_that_frees_the_carrier_eV": {"DD-r²SCAN": 6.3, "HISS": 6.36}, "doubts_on_the_cross_section": "In HSE06 the capture releases over three times its relaxation energy, where one vibration gives far too little, and other routes usually take over.", "direct_multiphonon_cross_section_at_300_K_cm²": {"HSE06": "under 1e-24", "DD-r²SCAN": "under 1e-24", "HISS": "under 1e-24", "r²SCAN": "under 1e-24"}, "in_HSE06": {"coupling_eV_per_u½Å": 0.004, "coupling_taken_at": "Ag_Hf(0)", "Sommerfeld_factor_at_300_K": 1.0}}, "hole_capture": {"reaction": "Ag_Hf(-1) + h⁺ → Ag_Hf(0)", "centre": "attractive", "energy_released_eV": {"HSE06": 1.1, "DD-r²SCAN": 1.59, "HISS": 1.65, "r²SCAN": 0.4}, "barrier_rests_on_an_extended_curve_in": "HSE06, DD-r²SCAN, HISS and r²SCAN", "barrier_on_the_curves_eV": {"HSE06": 0.0, "DD-r²SCAN": 0.02, "HISS": 0.01, "r²SCAN": 0.08}, "Marcus's_barrier_eV": {"HSE06": 0.01, "DD-r²SCAN": 0.01, "HISS": 0.0, "r²SCAN": 0.11}, "emitted_light_eV": {"DD-r²SCAN": 0.28, "HISS": 0.22}, "absorbed_light_that_frees_the_carrier_eV": {"HSE06": 2.57, "DD-r²SCAN": 3.09, "HISS": 3.21, "r²SCAN": 1.65}, "doubts_on_the_cross_section": "An attractive centre often captures much faster through its hydrogen-like states.", "direct_multiphonon_cross_section_at_300_K_cm²": {"HSE06": 9.4e-15, "DD-r²SCAN": 7.4e-15, "HISS": 9.5e-15, "r²SCAN": 5.5e-16}, "its_range_among_the_hybrids_in_decades": 0.1, "in_HSE06": {"coupling_eV_per_u½Å": 0.0042, "coupling_taken_at": "Ag_Hf(0)", "Sommerfeld_factor_at_300_K": 15.0, "coefficient_at_300_K_cm³_per_s": 6.2e-08, "cross_section_cm²": {"150 K": 2.2e-14, "450 K": 5.5e-15}, "its_activation_energy_near_300_K_eV": -0.03}}, "agreement_between_methods": {"the_level_lies": {"in the gap's lower half": "HSE06, DD-r²SCAN, HISS and r²SCAN"}, "the_lower_barrier_on_the_curves_is": {"the hole's": "HSE06, DD-r²SCAN, HISS and r²SCAN"}, "the_electron's_capture_is": {"inverted": "HSE06, DD-r²SCAN, HISS and r²SCAN"}, "the_hole's_capture_is": {"not inverted": "HSE06 and r²SCAN", "inverted": "DD-r²SCAN and HISS"}, "range_of_λ_among_the_hybrids_as_percent_of_its_mean": 10}, "atoms_in_HSE06": {"orbital_that_takes_the_carrier": "By Löwdin's projections at x = 0.5 and one k-point, which can make like atoms differ, it has 63% on O6 (mostly p) and 15% on O9 (mostly p), and 5% on the half of the atoms that is furthest from the defect.", "bonds_and_near_distances_that_change_most_Å_from_0_to_-1": ["O6–O9 2.37 → 2.70", "Hf1–O6 2.101 → 1.939", "Hf2–O11 2.156 → 2.291", "Hf1–O10 2.198 → 2.322", "Hf1–O8 2.126 → 2.243", "Hf2–O6 2.069 → 1.952", "Hf2–O7 2.115 → 2.169"], "columns": "atom | place at x = 0, in Å from the defect's middle | move to x = 1, in Å | moments at x = 0 and 1, in μB | Bader charges likewise", "nearest_atoms": ["Ag1 | 0.00 0.00 0.00 | 0.00 0.00 0.00 | 0.01 0.00 | 1.29 1.30", "O1 | -0.84 1.74 -0.06 | -0.02 0.00 0.06 | 0.01 0.00 | -1.16 -1.16", "O2 | -1.48 -0.93 -0.91 | -0.03 0.00 0.07 | 0.02 0.00 | -1.18 -1.18", "O3 | 0.98 -1.53 0.79 | 0.00 0.00 0.00 | 0.00 0.00 | -1.24 -1.25", "O4 | 1.38 1.05 1.01 | 0.01 0.00 0.00 | 0.00 0.00 | -1.23 -1.24", "O5 | 1.95 1.29 -1.76 | 0.08 -0.01 0.00 | 0.02 0.00 | -1.36 -1.37", "O6 | -0.38 0.64 -2.90 | -0.06 0.07 0.17 | 0.73 0.00 | -0.86 -1.30", "Hf1 | -2.20 -0.41 -2.84 | 0.13 0.08 0.03 | 0.01 0.00 | 2.77 2.76", "Hf2 | 0.83 2.28 -3.26 | -0.09 -0.10 0.02 | 0.00 0.00 | 2.77 2.75", "O7 | 1.36 3.76 -1.85 | -0.03 -0.03 0.00 | 0.00 0.00 | -1.41 -1.41", "O8 | -3.72 -1.51 -1.84 | 0.01 0.01 0.02 | 0.00 0.00 | -1.40 -1.41", "O9 | -0.06 1.50 -5.08 | 0.08 0.11 -0.15 | 0.17 0.00 | -1.27 -1.36", "O10 | -3.31 -1.42 -4.45 | 0.01 0.01 -0.01 | 0.00 0.00 | -1.41 -1.41", "O11 | 1.82 3.76 -4.47 | 0.01 0.02 0.00 | 0.00 0.00 | -1.41 -1.41"]}, "curves_in_HSE06": {"columns": "x | Q in u½Å | the cell's energy in eV above its own minimum, of Ag_Hf(0) | of Ag_Hf(-1). Brackets mark a point that the curve leaves out, as one charge's electrons are changing their state there or before it, and a dash one that wasn't obtained.", "points": ["-1.49 | -5.06 | 2.618 | (6.218)", "-1.11 | -3.78 | 1.413 | (4.759)", "-0.74 | -2.52 | 0.611 | 3.419", "-0.37 | -1.27 | 0.149 | 2.212", "0.00 | 0.00 | 0.000 | 1.191", "0.25 | 0.85 | 0.064 | 0.672", "0.50 | 1.70 | 0.248 | 0.300", "0.75 | 2.54 | 0.536 | 0.075", "1.00 | 3.39 | (0.878) | 0.000", "1.34 | 4.55 | (1.101) | 0.141", "1.70 | 5.78 | – | 0.601", "2.07 | 7.03 | – | 1.400", "2.46 | 8.35 | – | 2.598"]}, "repeats": {"HSE06_in_96_sites_at_one_k_point": {"note": "A relaxation energy is a rough one, from an extended curve.", "level_above_valence_band_eV": 1.07, "distance_u½Å": 3.36, "relaxation_energies_eV": [1.24, 1.46], "barriers_eV": {"electron": 2.11, "hole": 0.01}}, "HSE06_in_288_sites_at_one_k_point": {"note": "A relaxation energy is a rough one, from an extended curve.", "level_above_valence_band_eV": 1.1, "distance_u½Å": 3.5, "relaxation_energies_eV": [1.23, 1.48], "barriers_eV": {"electron": 2.1, "hole": 0.0}, "cross_sections_at_300_K_cm²": {"electron": "under 1e-24", "hole": 2e-14}}}, "host_crystal": {"primitive_cell_Å": ["5.1136 0.0000 -0.0068", "0.0000 5.1816 0.0000", "-0.8647 0.0000 5.2237"], "supercell_matrix": [[-1, 2, -1], [1, 2, 1], [2, -1, -1]], "nearest_image_Å": 12.4, "means_over_directions_in_r²SCAN": {"optical_permittivity": 4.55, "static_permittivity": 17.6, "mean_longitudinal_optical_phonon_meV": 83}, "masses_of_one_band_and_valley_in_HSE06": {"electron": {"density_of_states": 1.6, "harmonic_mean": 1.3}, "hole": {"density_of_states": 3.1, "harmonic_mean": 2.7}}}, "notes_on_the_results": {"notes_with_values_in_HSE06_unless_they_name_another_method": ["Ag_Hf(0) is never the lowest charge (a negative U), by at least 0.20 eV: +1 and -1 are equal at 1.30 eV from the valence band's edge."]}, "run_times": ["HSE06 relaxation and search for lower electronic states in our DFT code (144 atoms): 36 s on one H100.", "HSE06 relaxation and search for lower electronic states in our DFT code, 2 runs (144 atoms): 27 to 33 s each on one H200.", "HSE06 in our DFT code: both charges' relaxations, the points of both curves, and the searches for lower electronic states, 3 runs (96 to 288 atoms): 143 to 898 s each on one H200.", "HSE06 relaxation of the perfect supercell, and band edges in the primitive cell, in our DFT code, 3 runs (96 to 288 atoms): 12 to 42 s each on one H200.", "HSE06 electron–phonon couplings with the band edges in our DFT code, 2 runs (144 to 288 atoms): 163 to 654 s each on one H200.", "DD-r²SCAN in our DFT code: both charges' relaxations, the points of both curves, and the searches for lower electronic states (144 atoms): 342 s on one H200.", "DD-r²SCAN relaxation of the perfect supercell, and band edges in the primitive cell, in our DFT code (144 atoms): 17 s on one H200.", "HISS in our DFT code: both charges' relaxations, the points of both curves, and the searches for lower electronic states (144 atoms): 401 s on one H200.", "HISS relaxation of the perfect supercell, and band edges in the primitive cell, in our DFT code (144 atoms): 49 s on one H200.", "r²SCAN in our DFT code: both charges' relaxations, the points of both curves, and the searches for lower electronic states (144 atoms): 1,106 s on 32 vCPUs (AMD EPYC).", "r²SCAN relaxation of the perfect supercell, and band edges in the primitive cell, in our DFT code (144 atoms): 20 s on 32 vCPUs (AMD EPYC).", "two points in the RPA on HSE06's orbitals in our DFT code, in the small cell, 2 runs (96 atoms): 273 to 467 s each on one H200."]}